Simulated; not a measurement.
{"material": "GaN with Be on 4.17% of the cation sites and O on 4.17% of the anion sites, stress-free", "series": ["Wurtzites with 2 Be on cation sites and 2 O on anion sites, in a cell of 48 formula units, stress-free: the host changes", "GaN with 2 X on cation sites and 2 O on anion sites, in a cell of 48 formula units, stress-free: the element X changes", "GaN with n Be on cation sites and n O on anion sites, in a cell of 48 formula units, stress-free: the number n changes"], "method": "Plane-wave PAW DFT in our DFT code, with static nuclei, in a neutral periodic cell of 48 formula units, Ga46Be2N46O2. Structures were searched with the learned potential PET-MAD, which also proposed the steps, and relaxed on r²SCAN+rVV10's forces at the k-point (¼, ¼, ¼). Values in r²SCAN, PBEsol and LDA are each relaxed again in that functional, on its own lattice, and HSE06's are single points on the r²SCAN+rVV10 structures. Energies, gaps and charges are taken on four k-points that include Γ, after a search for lower electronic states, which also tries spin in the main method, and in the others if the gap is narrow. A gap is between the last filled and the first empty level there, a defect's included. The smooth cutoff is centred at 570 eV, or 510 eV in HSE06. The cell's size and c/a are free, and it keeps its hexagonal or cubic shape. The cations are in one fixed quasi-random arrangement. Coordinations are Hoppe's effective ones, with their weighted bond lengths. PET-MAD tried each compensating vacancy or guest anion on each site in turn, separately in each stress-free phase. The layered structure is the wurtzite's own cell, relaxed with each column's mean buckling held at zero, so it needn't be a minimum. Rock salt and zinc blende have a quasi-random arrangement of their own. Two cells' levels are lined up by the mean electrostatic potential at their N atoms. There is no vibrational, surface or interface energy.", "known_errors": ["The checks against measurements give mean differences, for r²SCAN+rVV10 unless another method is named. Our marks were set beforehand. A value's is in brackets, and changes between compositions or stresses have to be within 50% of their size, with 80% going the right way.", "The lattice constant a, against AlScN and GaScN films: 0.8% off on 13 values (mark 1%); the changes are 31% off; 9 of 9 go the right way. This met our marks.", "The ratio c/a, against AlScN, AlBN, GaScN and ZnMgO films: 0.9% off on 20 values (mark 1.5%); the changes are 33% off; 12 of 12 go the right way. This met our marks.", "The HSE06 gap, against AlScN, AlBN, AlYN and ZnMgO films: 12% off on 13 values (mark 10%); the changes are 39% off; 7 of 8 go the right way. This missed our marks.", "The dopant's share past which rock salt is lower than wurtzite, against where it first appears in films: 33% off on 4 values (mark 25%). This missed our marks. It's 49% against 35 to 40% in AlScN, 37% against 58% in ZnMgO, and 19% against 30% in AlCrN.", "Other dopants weren't checked, nor the effects of vacancies or strain.", "VASP's r²SCAN+rVV10 differs by 1% on 7 energies (of 339 meV per formula unit on average).", "In undoped crystals, on 33 energies (of 350 meV per formula unit on average), the differences from the RPA are 3% for r²SCAN+rVV10, 5% for r²SCAN, 9% for PBEsol, 6% for LDA and 4% for HSE06.", "A doped cell's stress-free phases are searched twice, the second time harder. So a lower form may remain.", "Another quasi-random arrangement of the dopants changed 36 energies between phases by 5% on average, and 27 meV per formula unit at most."], "energy_over_the_wurtzite_phase_meV_per_formula_unit": {"layered hexagonal (held flat)": {"r²SCAN+rVV10": 465.4, "r²SCAN": 469.6, "PBEsol": 443.5, "LDA": 461.5, "HSE06": 465.6, "methods_agree_on_the_sign": "yes"}, "rock salt": {"r²SCAN+rVV10": 861.1, "r²SCAN": 913.0, "PBEsol": 829.4, "LDA": 848.3, "HSE06": 921.2, "methods_agree_on_the_sign": "yes"}, "zinc blende": {"r²SCAN+rVV10": 14.0, "r²SCAN": 14.4, "PBEsol": 11.9, "LDA": 11.0, "HSE06": 19.4, "methods_agree_on_the_sign": "yes"}}, "lowest_of_these": {"r²SCAN+rVV10": "wurtzite", "r²SCAN": "wurtzite", "PBEsol": "wurtzite", "LDA": "wurtzite", "HSE06": "wurtzite"}, "changes": {"from": "GaN, stress-free", "the layered hexagonal (held flat) phase's energy over the wurtzite phase's, in meV per formula unit": {"r²SCAN+rVV10": -24.8, "r²SCAN": -25.8, "PBEsol": -24.6, "LDA": -25.5, "HSE06": -24.1, "methods_agree_on_the_sign": "yes"}, "the rock salt phase's energy over the wurtzite phase's, in meV per formula unit": {"r²SCAN+rVV10": -30.2, "r²SCAN": -34.1, "PBEsol": -31.1, "LDA": -32.3, "HSE06": -33.9, "methods_agree_on_the_sign": "yes"}, "the zinc blende phase's energy over the wurtzite phase's, in meV per formula unit": {"r²SCAN+rVV10": 0.3, "r²SCAN": 0.4, "PBEsol": 0.3, "LDA": 0.2, "HSE06": 0.5, "methods_agree_on_the_sign": "too close to tell"}, "the wurtzite phase's gap, in eV": {"r²SCAN+rVV10": 0.04, "r²SCAN": 0.06, "PBEsol": 0.03, "LDA": 0.01, "HSE06": 0.05, "methods_agree_on_the_sign": "too close to tell"}, "the wurtzite phase's last filled and first empty levels, in eV": {"HSE06": [-0.07, -0.03]}}, "phases": {"wurtzite": {"search": "PET-MAD relaxed 171 starts, of which 171 kept this phase, and r²SCAN+rVV10 refined 18.", "r²SCAN+rVV10": {"a_A": 3.166, "c_A": 5.147, "c_over_a": 1.626, "mean_u": 0.3763, "least_and_most_buckling_of_a_column_A": [0.61, 0.74], "volume_per_cation_site_A3": 22.34, "by_element": {"Ga": {"coordination": 4.0, "bond_A": 1.94, "bader_charge_e": 1.67}, "Be": {"coordination": 3.1, "bond_A": 1.744, "bader_charge_e": 1.74}, "N": {"coordination": 4.0, "bond_A": 1.929, "bader_charge_e": -1.69}, "O": {"coordination": 3.7, "bond_A": 1.987, "bader_charge_e": -1.37}}}, "r²SCAN": {"a_A": 3.174, "c_A": 5.158}, "PBEsol": {"a_A": 3.17, "c_A": 5.159}, "LDA": {"a_A": 3.14, "c_A": 5.114}, "gap_eV": {"r²SCAN+rVV10": 2.41, "r²SCAN": 2.42, "PBEsol": 1.92, "LDA": 2.14, "HSE06": 3.31}, "lowest_sites_found": [{"what": "O", "bonded_sites": ["Be", "Ga", "Ga", "Ga"], "nearest_dopant_A": 1.9}, {"what": "O", "bonded_sites": ["Be", "Ga", "Ga", "Ga"], "nearest_dopant_A": 1.9}]}, "layered hexagonal (held flat)": {"r²SCAN+rVV10": {"a_A": 3.278, "c_A": 4.739, "c_over_a": 1.446, "mean_u": 0.5, "least_and_most_buckling_of_a_column_A": [0.0, 0.0], "volume_per_cation_site_A3": 22.05, "by_element": {"Ga": {"coordination": 3.5, "bond_A": 1.929, "bader_charge_e": 1.71}, "Be": {"coordination": 3.0, "bond_A": 1.711, "bader_charge_e": 1.75}, "N": {"coordination": 3.4, "bond_A": 1.917, "bader_charge_e": -1.72}, "O": {"coordination": 2.5, "bond_A": 1.817, "bader_charge_e": -1.47}}}, "r²SCAN": {"a_A": 3.277, "c_A": 4.789}, "PBEsol": {"a_A": 3.284, "c_A": 4.755}, "LDA": {"a_A": 3.256, "c_A": 4.703}, "gap_eV": {"r²SCAN+rVV10": 1.91, "r²SCAN": 1.88, "PBEsol": 1.41, "LDA": 1.68, "HSE06": 2.74}, "last_filled_and_first_empty_levels'_shifts_from_the_wurtzite_phase_eV": {"HSE06": [0.51, -0.06]}}, "rock salt": {"search": "PET-MAD relaxed 171 starts, of which 171 kept this phase, and r²SCAN+rVV10 refined 18.", "r²SCAN+rVV10": {"a_A": 4.206, "volume_per_cation_site_A3": 18.6, "by_element": {"Ga": {"coordination": 5.9, "bond_A": 2.099, "bader_charge_e": 1.77}, "Be": {"coordination": 3.0, "bond_A": 1.719, "bader_charge_e": 1.73}, "N": {"coordination": 5.7, "bond_A": 2.079, "bader_charge_e": -1.78}, "O": {"coordination": 5.0, "bond_A": 2.106, "bader_charge_e": -1.39}}}, "r²SCAN": {"a_A": 4.216}, "PBEsol": {"a_A": 4.217}, "LDA": {"a_A": 4.179}, "gap_eV": {"r²SCAN+rVV10": 1.31, "r²SCAN": 1.29, "PBEsol": 0.7, "LDA": 0.73, "HSE06": 2.08}, "last_filled_and_first_empty_levels'_shifts_from_the_wurtzite_phase_eV": {"HSE06": [0.18, -1.05]}, "lowest_sites_found": [{"what": "O", "bonded_sites": ["Be", "Ga", "Ga", "Ga", "Ga", "Ga"], "nearest_dopant_A": 2.1}, {"what": "O", "bonded_sites": ["Be", "Ga", "Ga", "Ga", "Ga", "Ga"], "nearest_dopant_A": 2.1}]}, "zinc blende": {"search": "PET-MAD relaxed 171 starts, of which 171 kept this phase, and r²SCAN+rVV10 refined 14.", "r²SCAN+rVV10": {"a_A": 4.47, "volume_per_cation_site_A3": 22.34, "by_element": {"Ga": {"coordination": 4.0, "bond_A": 1.94, "bader_charge_e": 1.66}, "Be": {"coordination": 3.2, "bond_A": 1.751, "bader_charge_e": 1.74}, "N": {"coordination": 4.0, "bond_A": 1.93, "bader_charge_e": -1.68}, "O": {"coordination": 3.8, "bond_A": 1.993, "bader_charge_e": -1.37}}}, "r²SCAN": {"a_A": 4.48}, "PBEsol": {"a_A": 4.479}, "LDA": {"a_A": 4.437}, "gap_eV": {"r²SCAN+rVV10": 2.24, "r²SCAN": 2.24, "PBEsol": 1.75, "LDA": 1.97, "HSE06": 3.12}, "last_filled_and_first_empty_levels'_shifts_from_the_wurtzite_phase_eV": {"HSE06": [0.01, -0.18]}, "lowest_sites_found": [{"what": "O", "bonded_sites": ["Be", "Ga", "Ga", "Ga"], "nearest_dopant_A": 1.9}, {"what": "O", "bonded_sites": ["Be", "Ga", "Ga", "Ga"], "nearest_dopant_A": 1.9}]}}, "r²SCAN+rVV10_structure_of_the_wurtzite_phase": {"cell_A": [[9.497, 0.0, 0.0], [0.0, 10.967, 0.0], [0.0, 0.0, 10.295]], "fractional_positions": {"Ga": "0.0022 0.0002 0.9996; 0.1682 0.2492 0.0001; 0.9997 0.1678 0.2501; 0.1672 0.4156 0.2500; 0.0043 0.9995 0.4996; 0.1687 0.2466 0.4995; 0.9997 0.1670 0.7499; 0.1670 0.4162 0.7497; 0.0004 0.4996 0.9995; 0.1689 0.7517 0.9996; 0.0056 0.6653 0.2508; 0.1714 0.9185 0.2556; 0.0010 0.5000 0.4999; 0.1698 0.7552 0.5003; 0.0004 0.6673 0.7491; 0.1696 0.9185 0.7463; 0.3350 0.9998 0.9998; 0.4995 0.2501 0.0001; 0.3350 0.1636 0.2554; 0.5017 0.4186 0.2500; 0.4960 0.2459 0.5002; 0.3334 0.1640 0.7466; 0.5007 0.4169 0.7500; 0.3339 0.5001 0.9999; 0.5030 0.7495 0.0042; 0.3374 0.6666 0.2491; 0.5030 0.9118 0.2473; 0.3334 0.4995 0.4999; 0.5026 0.7456 0.4970; 0.3343 0.6673 0.7498; 0.4958 0.9179 0.7451; 0.6662 0.9997 0.9984; 0.8333 0.2510 0.0001; 0.6667 0.1674 0.2493; 0.8295 0.4215 0.2503; 0.6700 0.0013 0.5004; 0.8330 0.2506 0.4999; 0.6662 0.1669 0.7498; 0.8321 0.4178 0.7499; 0.6664 0.5025 0.0054; 0.8338 0.7495 0.9969; 0.8352 0.9189 0.2502; 0.6656 0.5014 0.4966; 0.8305 0.7469 0.4954; 0.6666 0.6672 0.7493; 0.8335 0.9158 0.7489", "Be": "0.3149 0.0096 0.5077; 0.6475 0.6565 0.2576", "N": "0.0024 0.9991 0.1889; 0.1685 0.2483 0.1892; 0.9988 0.1664 0.4384; 0.1671 0.4151 0.4386; 0.9992 0.0000 0.6884; 0.1665 0.2499 0.6884; 0.9999 0.1670 0.9389; 0.1671 0.4164 0.9386; 0.9997 0.5009 0.1882; 0.1688 0.7520 0.1890; 0.0020 0.6684 0.4374; 0.1780 0.9231 0.4435; 0.0001 0.5004 0.6887; 0.1672 0.7502 0.6889; 0.0010 0.6674 0.9397; 0.1683 0.9176 0.9364; 0.3382 0.9978 0.1887; 0.4998 0.2502 0.1893; 0.3326 0.1548 0.4434; 0.4989 0.4142 0.4388; 0.3328 0.0005 0.6756; 0.5001 0.2502 0.6889; 0.3340 0.1658 0.9368; 0.5014 0.4174 0.9393; 0.3329 0.4998 0.1884; 0.5117 0.7442 0.1940; 0.3335 0.6675 0.4378; 0.3336 0.5004 0.6888; 0.5009 0.7506 0.6848; 0.3356 0.6674 0.9391; 0.5003 0.9155 0.9362; 0.6681 0.9984 0.1888; 0.8328 0.2525 0.1889; 0.6657 0.1654 0.4379; 0.8334 0.4173 0.4388; 0.6662 0.9993 0.6871; 0.8328 0.2506 0.6887; 0.6669 0.1664 0.9387; 0.8321 0.4180 0.9393; 0.6654 0.5116 0.1936; 0.6656 0.6664 0.4253; 0.8342 0.9152 0.4369; 0.6662 0.5013 0.6865; 0.8331 0.7495 0.6857; 0.6682 0.6675 0.9382; 0.8342 0.9162 0.9395", "O": "0.5031 0.9156 0.4378; 0.8374 0.7509 0.1875"}}, "run_times": ["one phase's search with PET-MAD, and its r²SCAN+rVV10 relaxations in our DFT code, 6 runs (96 atoms): 461 to 1,478 s each on 8 vCPUs (AMD EPYC, Intel Xeon).", "one route's r²SCAN+rVV10 relaxations and elastic bands in our DFT code, with starts and steps from PET-MAD (96 atoms): 614 s on 8 vCPUs (Intel Xeon).", "r²SCAN+rVV10 single points in our DFT code, with a search for lower electronic states and Bader charges (96 atoms): 764 s on 8 vCPUs (AMD EPYC 9755).", "the phases, bands and saddle relaxed again in r²SCAN, in our DFT code, with steps from PET-MAD (96 atoms): 1,858 s on 8 vCPUs (Intel Xeon).", "r²SCAN single points in our DFT code, with a search for lower electronic states (96 atoms): 414 s on 8 vCPUs (Intel Xeon).", "the phases, bands and saddle relaxed again in PBEsol, in our DFT code, with steps from PET-MAD (96 atoms): 655 s on 8 vCPUs (Intel Xeon).", "PBEsol single points in our DFT code, with a search for lower electronic states (96 atoms): 149 s on 8 vCPUs (Intel Xeon).", "the phases, bands and saddle relaxed again in LDA, in our DFT code, with steps from PET-MAD (96 atoms): 456 s on 8 vCPUs (Intel Xeon).", "LDA single points in our DFT code, with a search for lower electronic states (96 atoms): 127 s on 8 vCPUs (Intel Xeon).", "HSE06 single points in our DFT code, with a search for lower electronic states (96 atoms): 4,683 s on 16 vCPUs (Intel Xeon)."]}